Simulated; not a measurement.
{"formula": "TlSrVS4", "space_group": "P2_1/m", "property": "relaxed structure and formation energy", "method": {"name": "r²SCAN+rVV10", "program": "our DFT code"}, "notes": ["A learned potential took the relaxation's first steps, and DFT finished it. No distortion of lower symmetry was looked for, except any that an order of spins or orbitals brings, so the crystal may be unstable against one.", "The values with spin–orbit coupling rest on a further run, with no atom moved. All the others leave it out. In our tests on six compounds, our DFT code and VASP differed by 0.01 eV per atom on average in the coupling's effect on the formation energy.", "The hull is built from a list of measured and predicted phases of these elements, in the same method. Most of those were relaxed by a learned potential and then loosely by DFT, which in a few left the potential's cell as it was.", "In our tests the cohesive energies of 22 transition metals missed by 0.4 eV per atom on average, and a compound carries its elements' errors in proportion.", "Without spin–orbit coupling, which lowers free atoms of Tl, Pb, Bi and Po, the cohesive energy is too high.", "A label such as S1 counts that element's sites, in the structure's order.", "Our list of phases has no other structure of this formula, so none was compared.", "The gap in r²SCAN+rVV10 is typically 20 to 30% too narrow, by our tests."], "structure": {"cell": {"a": 6.704, "b": 6.593, "c": 8.633, "beta": 107.83}, "sites": [["Tl", "2e", 0.215, 0.25, 0.4307], ["Sr", "2e", 0.2661, 0.25, 0.9532], ["V", "2e", 0.6996, 0.25, 0.804], ["S", "2e", 0.8748, 0.25, 0.058], ["S", "2e", 0.899, 0.25, 0.6525], ["S", "4f", 0.5069, 0.0055, 0.2492]], "relaxed_in": "r²SCAN+rVV10", "before_relaxation": {"source": "a calculated one from the Alexandria database", "space_group": "P2_1/m", "cell": {"a": 6.877, "b": 6.681, "c": 8.778, "beta": 106.84}, "sites": [["Tl", "2e", 0.232, 0.25, 0.4339], ["Sr", "2e", 0.2628, 0.25, 0.9494], ["V", "2e", 0.7083, 0.25, 0.8118], ["S", "2e", 0.8811, 0.25, 0.0595], ["S", "2e", 0.9022, 0.25, 0.6585], ["S", "4f", 0.4943, 0.0044, 0.2381]]}}, "values": {"formation_energy_eV_per_atom": -1.301, "energy_above_hull_meV_per_atom": 0, "cohesive_energy_eV_per_atom": 4.38, "band_gap_eV": 1.66, "gap_is_direct": false, "least_direct_gap_eV": 1.69, "density_g_per_cm3": 4.31, "volume_Å3_per_atom": 25.95, "magnetic_order": "none", "formation_energy_with_spin_orbit_eV_per_atom": -1.276, "band_gap_with_spin_orbit_eV": 1.65, "least_direct_gap_with_spin_orbit_eV": 1.68, "dimensions_of_bonding": 3, "is_polar": false, "nearest_neighbours_Å": {"V–S": 2.14, "Sr–S": 2.98, "Tl–S": 3.26}, "neighbours": {"Tl": "8 S at 3.26 to 3.41 Å", "Sr": "8 S at 2.98 to 3.42 Å [1 more S at 3.90 Å]", "V": "4 S (3 at 2.14 and 1 at 2.15 Å) [VS₄ tetrahedron, angles 104 to 112°]", "S1": "1 V at 2.15 Å, 3 Sr (1 at 3.03 and 2 at 3.42 Å) and 1 Tl at 3.33 Å", "S2": "1 V at 2.14 Å, 1 Sr at 2.98 Å and 3 Tl (1 at 3.26 and 2 at 3.41 Å)", "S3": "1 V at 2.14 Å, 2 Sr at 3.03 and 3.14 Å and 2 Tl at 3.28 and 3.29 Å"}, "shortest_distances_of_other_pairs_Å": {"Sr–V": 3.52, "Tl–V": 3.81}, "lowest_mixture_of_other_formulas": [{"formula": "Tl3VS4", "space_group": "I-43m", "share_of_atoms": 0.381, "formation_energy_eV_per_atom": -0.722, "structure_is_from": "the Materials Project"}, {"formula": "SrS", "space_group": "Fm-3m", "share_of_atoms": 0.286, "formation_energy_eV_per_atom": -2.489, "structure_is_from": "the Materials Project"}, {"formula": "VS4", "space_group": "C2/c", "share_of_atoms": 0.179, "formation_energy_eV_per_atom": -0.661, "structure_is_from": "the Materials Project"}, {"formula": "V5S8", "space_group": "C2/m", "share_of_atoms": 0.155, "formation_energy_eV_per_atom": -1.218, "structure_is_from": "the Materials Project"}], "energy_above_that_mixture_meV_per_atom": -8}, "notes_on_the_results": {"notes": ["Through its 8 S, Tl shares faces with 2 Sr, edges with 4 Tl, 2 Sr and 3 V, and corners with 2 Tl, 4 Sr and 2 V. Through its 8 S, Sr shares faces with 2 Tl, edges with 2 Tl, 4 Sr and 4 V, and corners with 4 Tl and 2 Sr. Through its 4 S, V shares edges with 3 Tl and 4 Sr, and corners with 2 Tl.", "The formation energy is relative to hcp Tl, fcc Sr (ferromagnetic in r²SCAN+rVV10, unlike the real metal; the moments lower that metal by about 8 meV per Sr atom), bcc V and orthorhombic S₈.", "No moments survive from a start with parallel spins.", "The band gap is indirect, from a point near k = (0.27, 0, −0.03) to Γ. At their nearest, the two edges' k-points lie 0.26 Å⁻¹ apart. The least direct gap lies at Γ. Here k is in the reciprocal axes of the conventional cell."], "on_the_method": {"known_error": "On compounds with a large volume per atom in our tests, it missed measured formation enthalpies by 0.06 eV per atom and volumes by 1.7% on average. Its competing phases and elements may have used any of our builds. Put on one zero, their energies agreed within 0.13 meV per atom in nine of ten, but about one magnetic run in fifty ended in another state."}}, "run_times": {"relaxation_and_ground_state": ["The learned potential PET-OMat, first guess at the structure, which DFT may not use (14 atoms): 7 s on 4 vCPUs (AMD EPYC).", "Our DFT code, r²SCAN+rVV10 single point, 2 runs (14 atoms): 20 s (3×3×3 k-mesh) and 30 s (24 k-points, spin-polarised) on 4 vCPUs (Intel Xeon).", "Our DFT code, r²SCAN+rVV10 relaxation, 2 runs (14 atoms): 7 s (96 k-points, 2 steps) and 11 s (24 k-points, 7 steps) on 16 vCPUs (AMD EPYC).", "Our DFT code, r²SCAN+rVV10 single point with band energies (14 atoms, 24 k-points, bands at 76 k-points): 23 s on 16 vCPUs (Intel Xeon).", "Our DFT code, r²SCAN+rVV10 single point with band energies (14 atoms, 24 k-points, bands at 16 k-points): 18 s on 4 vCPUs (Intel Xeon).", "Our DFT code, r²SCAN+rVV10+SOC single point with band energies (14 atoms, 3×3×3 k-mesh, bands at 13 k-points): 20 s on 16 vCPUs (Intel Xeon).", "Together these used 21 vCPU-minutes."]}}